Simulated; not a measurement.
{"formula": "Rb2Co(SeO4)2·6H2O", "space_group": "P2_1/c", "property": "band gap and magnetic moments under pressure", "method": {"name": "r²SCAN+U (U = 2.3 eV on Co), from cells of slightly less and more volume with the shape and atoms relaxed, at 0 K", "program": "dft", "known_error": "In our tests of r²SCAN on nine mostly stiff crystals without moments, the gap's dE/d ln V was on average 1.0 eV from the measured one and its dE/dP 7 meV per GPa, though a soft crystal's error per GPa can be many times that, and those tests say nothing of a magnet's slopes."}, "notes": ["The remaining notes are on the crystal's structure and ground state.", "In our tests on oxides, the gap in r²SCAN with a U missed measured ones by 0.5 eV on average, and was about as often too wide as too narrow.", "r²SCAN+U can choose the wrong magnetic order, or give one to a crystal that really has none."], "caution": "The crystal's structure or ground state is in some doubt; see the notes after the results.", "structure": {"cell": {"a": 6.372, "b": 12.54, "c": 9.337, "beta": 104.7}, "sites": [["Rb", "4e", 0.3377, 0.1583, 0.6345], ["Co", "2a", 0, 0, 0], ["H", "4e", 0.0105, 0.6852, 0.6472], ["H", "4e", 0.0765, 0.5952, 0.7673], ["H", "4e", 0.092, 0.1239, 0.2447], ["H", "4e", 0.3133, 0.0862, 0.2128], ["H", "4e", 0.3287, 0.6391, 0.5264], ["H", "4e", 0.333, 0.5593, 0.3981], ["Se", "4e", 0.2733, 0.636, 0.0935], ["O", "4e", 0.0195, 0.1108, 0.8311], ["O", "4e", 0.0414, 0.6787, 0.122], ["O", "4e", 0.1644, 0.1095, 0.1659], ["O", "4e", 0.2308, 0.5656, 0.9406], ["O", "4e", 0.2913, 0.5658, 0.4921], ["O", "4e", 0.4017, 0.5599, 0.2326], ["O", "4e", 0.4304, 0.739, 0.0845]], "relaxed_in": "r²SCAN+U (U = 2.3 eV on Co)", "starting_structure": "a measured one from the Crystallography Open Database"}, "values": {"gap_slope_with_pressure_meV_per_GPa": -62.4, "gap_slope_with_log_volume_eV": 1.61, "least_direct_gap_slope_with_log_volume_eV": 1.62, "log_moment_slope_with_log_volume": -0.01, "hydrostatic_bulk_modulus_GPa": 25.9}, "ground_state": {"method": "r²SCAN+U", "program": "dft", "energy_above_hull_meV_per_atom": 0, "band_gap_eV": 3.74, "magnetic_order": "ferromagnetic", "kind_of_order_is_decided_in_this_method": false}, "notes_on_the_results": {"notes": ["With 2% less and more volume (steps of 0.02 in ln V), and the shape and atoms relaxed, in the same magnetic order, the pressure changes by +0.55 and −0.49 GPa, which is a bulk modulus of 25.9 GPa. Each 1% of volume changes a by 0.39%, b by 0.32% and c by 0.26%, and the angles too.", "The r²SCAN+U gap changes by −31 meV when squeezed and by +33 meV when stretched, so dE/d ln V is 1.61 eV and dE/dP is −62.4 meV per GPa.", "The least direct gap changes by −32 meV when squeezed and by +33 meV when stretched, so its dE/d ln V is 1.62 eV and its dE/dP is −62.5 meV per GPa.", "The integral of the spin density's size, which is 0.10 μB per atom, changes by +0.01% when squeezed and by −0.01% when stretched, so d ln m/d ln V is −0.01. The net moment doesn't change.", "The remaining notes are on the crystal's structure and ground state.", "The magnetic order is undecided, since the lowest states are too close to rank with confidence."]}, "run_times": {"this_property": ["r²SCAN+U relaxation in a fixed cell, 9 runs (62 atoms, 63 k-points, spin-polarised): from 67 s (2 steps) to 4.9 min (6 steps) on 16 vCPUs, summing to 21 min.", "r²SCAN+U single point with band energies, 3 runs (62 atoms, 63 k-points, spin-polarised): from 74 s (bands at 35 k-points) to 93 s (bands at 41 k-points) on 16 vCPUs (AMD EPYC), summing to 4.1 min.", "Together these used 6.8 vCPU-hours."]}}